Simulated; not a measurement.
{"formula": "BeSO4", "space_group": "I-4", "property": "relaxed structure and ground state", "method": {"name": "r²SCAN", "program": "VASP 6.6.1", "in_general": "The crystal is relaxed with density functional theory in VASP, a plane-wave PAW code, using r²SCAN, a meta-GGA functional, with spin. DFT starts from a learned potential's guess (PET-MAD or PET-OMat) where that lies near the starting structure, and from the starting structure too where the guess goes far. A few collinear magnetic orders are tried wherever a moment survives, and the relaxation keeps the starting symmetry unless such an order lowers it. All this is at 0 K, for perfectly ordered crystals, without zero-point energy, spin–orbit coupling, a Hubbard U or long-range dispersion forces. VASP gives the energies, forces and stresses, and our own optimiser moves the atoms and the cell, with the stress corrected for the finite cutoff."}, "structure": {"cell": {"a": 4.493, "c": 6.909}, "sites": [["Be", "2a", 0, 0, 0], ["S", "2c", 0, 0.5, 0.25], ["O", "8g", 0.1375, 0.2671, 0.1301]], "relaxed_in": "r²SCAN", "starting_structure": "a measured one from the Crystallography Open Database", "before_relaxation": {"space_group": "I-4", "cell": {"a": 4.49, "c": 6.9}, "sites": [["Be", "2a", 0, 0, 0], ["S", "2c", 0, 0.5, 0.25], ["O", "8g", 0.128, 0.266, 0.12]]}}, "values": {"volume_Å3_per_atom": 11.62, "density_g_per_cm3": 2.5, "formation_energy_eV_per_atom": -1.975, "cohesive_energy_eV_per_atom": 4.97, "band_gap_eV": 7.9, "least_direct_gap_eV": 8.1, "magnetic_order": "none"}, "measured": ["Measured at an unlisted temperature: a = 4.490 Å and c = 6.900 Å (Tschermaks Mineralogische und Petrographische Mitteilungen 5, 227, 1955; COD 1528540). The relaxed volume is 0.3% larger. In the measured cell, the relaxed fractional coordinates put every atom within 0.09 Å of its measured place. One Be atom's 4 nearest O in the measured crystal lie at a mean of 1.56 Å, and in the relaxed one the same atoms lie at a mean of 1.62 Å. Either the calculation or the measurement may be at fault, since published coordinates are often much less sure than the cell."], "notes_on_the_results": {"notes": ["Relaxed BeSO₄: space group I-4, 6 atoms in the primitive cell, 11.62 Å³ per atom, 2.50 g/cm³", "Neighbours: Be has 4 O at 1.62 Å [BeO₄ tetrahedron]. S has 4 O at 1.47 Å. O has 1 S at 1.47 Å and 1 Be at 1.62 Å.", "Formation energy: −1.975 eV per atom, from hcp Be (space group P6_3/mmc), orthorhombic S₈ (space group Fddd) and O₂ molecules.", "Cohesive energy: 4.97 eV per atom, from free atoms. The elements' own are Be 3.80, S 2.93, O 2.81.", "Magnetism: no moments survive from a start with parallel spins.", "Band gap (r²SCAN): 7.90 eV, indirect, from the zone-boundary point k = (0.5, 0, 0.5) to Γ. The least direct gap is 8.10 eV, at Γ. Here k is in the reciprocal axes of the conventional cell."]}, "run_times": {"this_calculation": ["VASP, r²SCAN single point, 2 runs (6 atoms): 36 s (4×4×4 k-mesh, spin-polarised, light settings) and 36 s (300 k-points) on 4 vCPUs (AMD EPYC).", "The learned potential PET-OMat, finite-difference Hessian to precondition DFT's relaxation (6 atoms): 8 s on 4 vCPUs (AMD EPYC).", "VASP, r²SCAN relaxation (6 atoms, 4×4×4 k-mesh, 3 steps): 43 s on 4 vCPUs (AMD EPYC).", "VASP, r²SCAN single point with band energies (6 atoms, 5×5×5 k-mesh, bands at 154 k-points): 75 s on 4 vCPUs (AMD EPYC).", "Together these used 13 vCPU-minutes."]}}